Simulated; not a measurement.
{"formula": "AgF", "space_group": "Fm-3m", "property": "the optical frequencies, with the atoms that move in each", "method": {"name": "lattice dynamics at Γ, starting from the crystal as relaxed in AM05", "program": "VASP 6.6.1", "run_in": "AM05", "as_run": ["VASP calculated the vibrations at Γ from displacements in AM05, for the relaxed crystal."], "in_general": "The harmonic frequencies at the zone centre of the primitive cell are calculated in the ground state's own method and magnetic order, for a metal or an insulator. They leave out the longitudinal shift, anharmonicity and the rest of the zone, so they can't show that a crystal is stable. Against 15 or more crystals' measurements, r²SCAN's and HSE06's highest frequency was typically 2 or 3% off, more if soft. Our DFT code gives the force constants, or VASP the forces on displaced atoms, from which our own scripts take them. The scripts impose the crystal's symmetry and the acoustic sum rule, and find the modes."}, "notes": ["VASP calculated the vibrations at Γ from displacements in AM05, for the relaxed crystal."], "values": {"lowest_optical_vibration_at_Γ_in_cm⁻¹": 174, "highest_vibration_at_Γ_without_the_longitudinal_shift_in_cm⁻¹": 174}, "structure": {"cell": {"a": 4.924}, "sites": [["Ag", "4a", 0, 0, 0], ["F", "4b", 0.5, 0.5, 0.5]], "relaxed_in": "AM05", "starting_structure": "a measured one from the Crystallography Open Database"}, "notes_on_the_results": {"notes": ["Optical vibrations at Γ in cm⁻¹: 174 (×3). Its kinetic energy is 85% F and 15% Ag.", "Each element's frequency in cm⁻¹, if one of its atoms moved in every primitive cell, all in step, with the other atoms held, as a root mean square over sites and directions: Ag 67 and F 160. That leaves out the forces between an atom and its own copies, the nearest 3.5 Å away, so an atom that moved alone could be far faster. The root mean square of all the frequencies at Γ, with the three acoustic ones as zero, is 123 cm⁻¹."]}, "run_times": {"this_calculation": ["VASP, AM05 forces in one displaced cell for Γ phonons, 2 runs (2 atoms, 19×19×19 k-mesh): 55 to 56 s each on 16 vCPUs (Intel Xeon)."]}}